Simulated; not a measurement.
{"formula": "FrKAt2", "space_group": "R-3m", "property": "spin–orbit splittings at the band edges", "method": {"name": "r²SCAN with spin–orbit coupling", "program": "dft", "known_error": "In our tests on 11 semiconductors with no atom heavier than tellurium, r²SCAN's split-off energies were typically 5% under the measured ones (in Carrier and Wei, arXiv:cond-mat/0403409), while its gaps are usually too narrow, and its spin splittings have had only one test against measurement (Sakano et al., arXiv:1205.3005)."}, "notes": ["The bands, and so the gap, were made self-consistent with spin–orbit coupling, with no atom moved.", "The crystal has an inversion, which with time reversal keeps every level twofold, so no band's spins are split.", "The remaining notes are on the crystal's structure and ground state.", "Nearly all the compounds of At and Fr from which the hull is built are copies of like elements' compounds, so a missing competing phase is likelier than usual.", "Spin–orbit coupling, left out unless a result names it, is strong in At. In our r²SCAN tests it raised four astatides' formation energies by 0.2 eV per At atom, lowered KAtF₄'s by as much, and narrowed the astatides' gaps by up to 0.9 eV.", "The gap in r²SCAN+rVV10 is typically 20 to 30% too narrow, by our tests.", "With spin–orbit coupling a gap in r²SCAN+rVV10 is usually too narrow, so it needn't be nearer the real one than the gap without."], "values": {"r²SCAN_gap_without_the_coupling_eV": 3.44, "r²SCAN_gap_with_the_coupling_eV": 2.61, "valence_top_at": "Γ", "conduction_bottom_at": "Γ", "valence_spin_splitting_meV": 0, "valence_spin_splitting_coefficient_α_eV_Å": 0, "conduction_spin_splitting_meV": 0, "conduction_spin_splitting_coefficient_α_eV_Å": 0}, "structure": {"cell": {"a": 5.302, "c": 26.71}, "sites": [["Fr", "3a", 0, 0, 0], ["K", "3b", 0, 0, 0.5], ["At", "6c", 0, 0, 0.2396]], "relaxed_in": "r²SCAN+rVV10", "starting_structure": "a guess, made by putting other elements into another crystal's structure, with its cell estimated from like compounds, by learned potentials and a fit to DFT's volumes"}, "ground_state": {"method": "r²SCAN+rVV10", "program": "dft", "energy_above_hull_meV_per_atom": 37, "magnetic_order": "none"}, "notes_on_the_results": {"notes": ["Without the coupling, the valence edge at Γ has three levels within 29 meV. With it, the second pair of levels there lies 30 meV lower than the first, and the third 483 meV lower. The closest fit to one threefold level has a split-off energy of 468 meV. That doesn't count as a value, since without the coupling another level lies 374 meV lower, and the coupling here may be strong enough to mingle the two.", "Without the coupling, the conduction edge isn't a threefold level that lies clear of the other bands, so it gets no split-off energy."]}, "run_times": {"this_property": ["r²SCAN single point, 2 runs (4 atoms): 6 s (49 k-points) and 14 s (196 k-points) on 4 vCPUs (Intel Xeon).", "r²SCAN single point with band energies, 2 runs (4 atoms, 49 k-points): 7 s (bands at 3 k-points) and 13 s (bands at 35 k-points) on 4 vCPUs (Intel Xeon).", "r²SCAN+SOC single point with band energies (4 atoms, 49 k-points, with a search for the band edges over many further k-points): 38 s on 16 vCPUs (Intel Xeon).", "Together these used 13 vCPU-minutes."]}}